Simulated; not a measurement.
{"step": "Mo((CH3)3CN)2(N(CH3)2)2* → Mo(CH3C(CH2)(CH3)N)((CH3)3CN)(N(CH3)2)2* + H*", "covered_by": "CH3*, 8 in the cell, or 4.8 a nm²", "face": "tetragonal MoSi₂(112)", "about": "Part of a network of reactions for the thermal atomic layer deposition of MoSi2 on itself. The slab was cut from the crystal at rev-vdW-DF2's lattice (a = 3.215, c = 7.867 Å), and is 8.3 Å thick, with its lowest 57% of atoms held and Si outermost. In rev-vdW-DF2 it had the lowest surface energy of 19 endings of 9 low-index faces that aren't polar, each in its smallest cell, at chemical potentials midway between those of the film's equilibria with its two neighbouring solids. In rev-vdW-DF2's tests of this slab with Cl, CO and an adatom, a finer k-mesh than the energies' moved an energy of adsorption by up to 0.02 eV (1.8%), a wider cell (where the site was the same) by 0.03 eV (2.3%), and more held layers by 0.09 eV (7.4%), where the percentages are of those energies' mean size. Its outer atoms shift off their symmetric places, in patterns that lie within 0.02 eV a cell of one another. The film is taken to be this form of the crystal, though it may grow in another, or be amorphous.", "method": "Plane-wave PAW DFT in our DFT code. rev-vdW-DF2 made the structures and vibrations, from starts that learned potentials proposed, and r²SCAN+rVV10, optB88-vdW and RPBE are single points on those structures. optB88-vdW is close kin to rev-vdW-DF2, so their agreement shows little. RPBE has no dispersion, so it binds large fragments too weakly, to the slab and to each other. A star marks what is adsorbed. Energies are electronic, with no zero-point energy unless they say so. PET-MAD ran with D3 dispersion. The slab is Mo32Si80, with its lowest 64 atoms held, in a cell of 1.65 nm² by 32.5 Å, with a dipole correction. Its k-mesh is 2×2 shifted for structures and 2×2 shifted for energies, which are extrapolated from a Gaussian smearing of 0.2 eV. Each energy had a search for lower electronic states. rev-vdW-DF2's also tested for a magnet, and the other methods have spin only where it found one. In a bond or a structure the slab's atoms are marked (s) and the layer's (l), and z is from the slab's highest atom under the layer alone. Atoms count as bonded within 1.22 times the sum of their covalent radii plus 0.1 Å, and hollows of different stacking aren't told apart. Wavenumbers are with the slab held still, so by the reduced mass the stretch of a bond to one of its atoms is too low, by up to about half where that atom is much the lighter. The layer is held still too, so the stretch of a heavy atom's bond to one of its light atoms can be several times too low. The layer's copies are spectators, and whatever the equation names is added to them. Every structure has that same count, which stay whole on the slab but are arranged anew, and its energy is taken against the layer alone, as its own search arranged it, which needn't be the lowest way. What is added can squeeze the spectators into the rest of a small cell, which can cost more than on a wide face at this coverage. Only a metal atom that is added, bare or in a complex, may bond to spectators, and not if one of its ligands is their like. Any other bond to one counts as another species, and so as another step. Whether such a layer would form, or last at a process's temperature, isn't tested here. Each reactant and product is at its lowest found, in a cell of its own with the whole layer. But Mo((CH3)3CN)2(N(CH3)2)2* was sought by landing the free molecule, so a lower form may lie behind a barrier. A path may pass through such a form, and the values still count from the given one.", "the_layer_alone_in_rev-vdW-DF2": {"copies_by_their_bonds": {"C to 1 Si": 8}}, "search": "The learned potential PET-MAD began 18 scans and 40 guesses with the bonds half made, tried tops in 112 further arrangements of the spectators, and refined the lowest. A further search put DFT's top on the clean face among the spectators. DFT tried only the lowest few paths, and a lower one may exist. Moves between sites, of the spectators too, are taken to be faster than the step.", "known_errors": ["Against 15 barriers of small molecules on Ru, Rh, Ir and NiAl, derived from measurements (three are those of functionals that match molecular beams, one of them RPBE), the mean absolute error was 0.41 eV (46% of the mean size) in rev-vdW-DF2, 0.50 (55%) in r²SCAN+rVV10, 0.35 (39%) in optB88-vdW and 0.16 (18%) in RPBE. On average rev-vdW-DF2 put the 7 from the gas 0.56 eV (77%) too low, the 5 splittings on the surface 0.29 eV (31%) too low and the 3 recombinations 0.28 eV (22%) too high. In rev-vdW-DF2, 29 differences between them of over 0.2 eV (0.87 on average) were 58% off, and 86% had the right sign. So rev-vdW-DF2 missed our pass mark (0.2 eV and 25%, with differences under 50% off and 85% right in sign). RPBE met it. Trends between faces are barely tested. No measured case had a halogen, a precursor or a large ligand, or was on Mo or a silicide.", "In all 26 whole reactions that were checked against tabulated enthalpies (of metal halides, carbonyls and RuO₄), all four methods put the way from the gaseous precursor to the film too far uphill, by a mean 1.6 to 1.9 eV a molecule (47% to 57% of the mean size). Their spread doesn't show this error, and how it's shared among the steps is unknown.", "That check is of clean faces. Among spectators only two values were checked, water's binding among O on Ru and CO's barrier to burning among O on Rh (with 0.44 of a layer, against the measured 0.5), and the mean absolute error was 0.18 eV (20% of the mean size) in rev-vdW-DF2, 0.33 (37%) in r²SCAN+rVV10, 0.18 (21%) in optB88-vdW and 0.27 (30%) in RPBE. These are too few for a pass.", "A lower arrangement may exist. A fragment that is no step's reactant has seldom had such a start.", "Of 161 random states and tops on covered faces, a search twice as long from another seed found one lower by over 0.1 eV for 29 (18%), by 1.12 eV at most, and only a higher one for 25. It found one for 1 of the 2 that had none.", "In 14 random cases with no spin in the narrower cells, VASP's r²SCAN+rVV10 gave the saddles' heights over their two ends within 0.008 eV of this program's on average (1.0% of their mean size), and 0.04 eV at worst."], "outcome": "The top is a saddle that was converged on DFT's forces, with a negative curvature along its mode. DFT relaxations from its two sides gave the structures before and after it. Those could stop at 0.05 eV/Å, so either may be a shelf and no true minimum.", "top_above_the_reactants_eV": {"covered": {"rev-vdW-DF2": 2.57, "r²SCAN+rVV10": 2.04, "optB88-vdW": 2.72, "RPBE": 6.56, "range": "4.52 eV, 130% of their mean size (0.68 eV without RPBE)"}, "clean": {"rev-vdW-DF2": 1.89, "r²SCAN+rVV10": 1.89, "optB88-vdW": 2.03, "RPBE": 1.78}}, "top_above_the_free_molecule_eV": {"covered": {"rev-vdW-DF2": 1.99, "r²SCAN+rVV10": 1.37, "optB88-vdW": 1.85, "RPBE": 6.94, "range": "5.57 eV, 183% of their mean size (0.62 eV without RPBE)", "signs": "agree"}, "clean": {"rev-vdW-DF2": -1.19, "r²SCAN+rVV10": -1.58, "optB88-vdW": -1.22, "RPBE": 1.72}}, "rise_of_the_top_from_the_clean_face_eV": {"rev-vdW-DF2": 3.18, "r²SCAN+rVV10": 2.95, "optB88-vdW": 3.07, "RPBE": 5.21, "range": "2.26 eV, 63% of their mean size (0.23 eV without RPBE)", "signs": "agree"}, "rates": {"about": "By transition-state theory, at kT/h over the highest in free energy of the top and the two sides, with no tunnelling, diffusion or count of equivalent paths. Where two fragments meet, a constant is per site, and is to be multiplied by both coverages. The adsorbate's atoms vibrate harmonically on a rigid slab, with imaginary modes and those under 50 cm⁻¹ raised to that, which understates the entropy of what is loosely bound. They leave out the layer's own vibrations and the entropy of its arrangements. The products apart have no energy here, so no rise to them is counted.", "°C": [200, 300, 400], "forward": {"rev-vdW-DF2_zero_point_change_to_the_top_eV": -0.04, "rev-vdW-DF2_prefactor_over_the_top_at_300_°C_per_s": "5.0e+07", "log10_rate_constant_per_s": {"rev-vdW-DF2": [-19.1, -14.5, -11.3], "r²SCAN+rVV10": [-13.4, -9.8, -7.3], "optB88-vdW": [-20.6, -15.8, -12.4], "RPBE": [-61.6, -49.6, -41.2], "range": [48.2, 39.8, 33.9], "range_without_RPBE": [7.2, 6.0, 5.1]}}, "from_the_gas": {"about": "Of an ideal gas that is trapped at every collision, and then either leaves or takes this step, on 15 sites a nm². It assumes a free way to where the path begins, which may be a ready hole in the layer, so the real chance may be orders of magnitude lower.", "collisions_per_site_and_s_at_10_Pa": [4500.0, 4100.0, 3700.0], "log10_chance_per_collision_if_the_way_in_is_free": {"rev-vdW-DF2": [-32.4, -28.7, -26.1], "r²SCAN+rVV10": [-25.8, -23.3, -21.4], "optB88-vdW": [-30.9, -27.5, -25.0], "RPBE": [-85.1, -72.2, -63.1], "range": [59.3, 48.9, 41.7], "range_without_RPBE": [6.6, 5.4, 4.7]}}}, "in_rev-vdW-DF2": {"apart": {"Mo((CH3)3CN)2(N(CH3)2)2*": "it lies clear of the slab"}, "along_the_path": {"before": {"eV_against_the_top_on_the_structures_mesh": -1.22, "parting_C2–H4_Å": 1.1, "bonded": "Mo to 1 Mo and 1 Si; N to 1 Si (×2)"}, "top": {"eV_against_the_top_on_the_structures_mesh": 0.0, "parting_C2–H4_Å": 1.65, "bonded": "Mo to 1 Mo and 1 Si; C to 1 Mo; H to 1 Mo; N to 1 Si (×2)"}, "after": {"eV_against_the_top_on_the_structures_mesh": -0.44, "parting_C2–H4_Å": 2.42, "bonded": "Mo to 1 Mo and 1 Si; C to 1 Mo; H to 1 Mo and 1 Si; N to 1 Si (×2)"}}, "at_the_top": {"bonds_to_the_slab_Å": {"Mo1–Si(s)": [2.91], "Mo1–Mo(s)": [3.35], "C2–Mo(s)": [2.51], "H4–Mo(s)": [1.76], "N15–Si(s)": [1.73], "N43–Si(s)": [1.88]}, "own_bonds_Å": {"C2–C6": 1.57, "C6–C7": 1.53, "C6–C11": 1.54, "Mo1–N15": 2.02, "C6–N15": 1.48, "C16–C20": 1.54, "C20–C21": 1.54, "C20–C25": 1.54, "Mo1–N29": 1.75, "C20–N29": 1.46, "Mo1–N34": 1.95, "C30–N34": 1.45, "N34–C35": 1.45, "Mo1–N43": 2.39, "C39–N43": 1.48, "N43–C44": 1.48}, "bader_charge_e": -1.21, "bader_charges_e": {"Mo1": 1.84, "C2": -0.19, "C6": 0.36, "C7": 0.02, "C11": 0.02, "N15": -1.51, "C16": 0.03, "C20": 0.38, "C21": 0.03, "C25": 0.03, "N29": -1.0, "C30": 0.35, "N34": -1.04, "C35": 0.33, "C39": 0.29, "N43": -1.34, "C44": 0.29}, "work_function_eV": {"the_layer_alone": 4.2, "with_it": 3.08}, "moment_of_the_cell_μB": 0.55, "wavenumbers_cm-1": "997i 58 73 85 89 95 98 115 119 128 145 149 165 169 180 184 198 222 225 229 239 244 257 261 268 272 277 282 295 299 313 320 323 332 348 351 366 377 397 418 433 443 463 483 502 523 552 563 565 674 713 783 791 888 894 895 899 906 934 955 959 977 1007 1010 1013 1037 1041 1065 1072 1096 1103 1110 1112 1136 1150 1156 1158 1169 1184 1192 1194 1214 1232 1331 1339 1342 1351 1373 1377 1382 1394 1396 1402 1410 1414 1419 1420 1425 1427 1429 1432 1433 1436 1438 1444 1445 1447 1451 1452 1456 1469 1796 2852 2860 2888 2893 2907 2928 2936 2943 2946 2948 2953 2958 2964 2999 3001 3002 3006 3015 3022 3027 3032 3037 3047 3049 3050 3051 3054 3057 3098", "to_the_nearest_spectators_Å": ["H3–H(l) 1.78", "H5–H(l) 1.99", "H46–H(l) 2.04"], "structure_Å": "Mo1 0.00 0.00 2.06; C2 3.25 3.15 1.33; H3 4.22 2.66 1.40; H4 2.99 4.20 0.10; H5 3.41 4.14 1.79; C6 2.20 2.45 2.28; C7 1.26 3.52 2.82; H8 0.44 3.07 3.38; H9 1.81 4.22 3.48; H10 0.83 4.10 1.99; C11 2.99 1.82 3.44; H12 3.70 1.07 3.08; H13 3.55 2.60 3.99; H14 2.30 1.33 4.15; N15 1.39 1.40 1.61; C16 -2.12 2.52 4.59; H17 -2.90 2.51 3.81; H18 -1.41 3.33 4.36; H19 -2.60 2.74 5.55; C20 -1.41 1.16 4.67; C21 -2.42 0.12 5.20; H22 -1.97 -0.88 5.25; H23 -3.31 0.09 4.56; H24 -2.73 0.41 6.21; C25 -0.23 1.28 5.67; H26 0.50 2.02 5.32; H27 0.27 0.31 5.80; H28 -0.62 1.61 6.65; N29 -0.89 0.73 3.38; C30 1.02 -1.85 4.29; H31 1.21 -2.94 4.24; H32 0.01 -1.69 4.67; H33 1.75 -1.42 5.01; N34 1.19 -1.24 2.99; C35 2.50 -1.51 2.45; H36 2.65 -1.01 1.48; H37 2.62 -2.59 2.27; H38 3.29 -1.19 3.16; C39 -1.07 -3.17 2.33; H40 -1.19 -3.17 3.43; H41 -1.70 -3.98 1.91; H42 -0.02 -3.37 2.08; N43 -1.47 -1.86 1.77; C44 -2.84 -1.56 2.25; H45 -3.09 -0.53 2.02; H46 -3.58 -2.22 1.76; H47 -2.89 -1.71 3.34; Mo(s) -0.06 -0.26 -1.28; Si(s) 1.41 1.33 -0.11; Mo(s) 3.11 2.98 -1.17; Si(s) -1.53 -2.03 -0.10; H(l) 5.39 1.32 1.20; H(l) 4.55 5.72 1.37; H(l) -4.45 -4.01 2.21"}}, "notes": ["Mo((CH3)3CN)2(N(CH3)2)2* is bound differently on the clean face (Mo to 1 Mo and 2 Si; N to 1 Si (×2)), so the two faces' values are of unlike states.", "The two faces' tops are bound in unlike ways, so their difference includes a change of path.", "In RPBE the reactant lies above the free molecule at this structure, so barriers and rates from that state mean little there."], "notes_on_the_results": {"doubts": ["The top, with the layer, moves an atom of the slab by about 0.98 Å, so it doesn't simply lie on the face as that was cut."]}, "run_times": ["a search for a fragment's layers with the learned potential PET-MAD (208 atoms): 7,774 s on 16 vCPUs (AMD EPYC).", "anneals by molecular dynamics, and relaxations with a learned potential, and not DFT (144 atoms): 62 s on one shared H100.", "relaxations with a learned potential, and not DFT (144 atoms): 2 s on one shared H100.", "rev-vdW-DF2 relaxation of a slab in our DFT code, 3 runs (144 atoms): 224 to 355 s each on 16 vCPUs (Intel Xeon).", "rev-vdW-DF2 single point on a slab in our DFT code, with a search for lower electronic states, 4 runs (144 to 191 atoms): 50 to 392 s each on 16 vCPUs (AMD EPYC, Intel Xeon).", "a search for a fragment's poses with the learned potential PET-MAD (159 atoms): 3,012 s on 16 vCPUs (AMD EPYC).", "a search for a step's saddles with the learned potential PET-MAD, 3 runs (159 to 191 atoms): 2,157 to 5,281 s each on 16 vCPUs (AMD EPYC, Intel Xeon).", "a search for a fragment's poses among spectators with the learned potential PET-MAD (191 atoms): 2,850 s on 16 vCPUs (AMD EPYC).", "rev-vdW-DF2 search for a saddle and its ends in our DFT code, with the learned potential PET-MAD choosing the steps, 3 runs (191 atoms): 1,290 to 7,304 s each on 16 vCPUs (AMD EPYC, Intel Xeon).", "r²SCAN+rVV10 single point on a slab in our DFT code, with a search for lower electronic states, 2 runs (144 to 191 atoms): 481 to 848 s each on 16 vCPUs (Intel Xeon).", "optB88-vdW single point on a slab in our DFT code, with a search for lower electronic states, 2 runs (144 to 191 atoms): 79 to 269 s each on 16 vCPUs (AMD EPYC).", "RPBE single point on a slab in our DFT code, with a search for lower electronic states, 2 runs (144 to 191 atoms): 41 to 257 s each on 16 vCPUs (AMD EPYC, Intel Xeon).", "rev-vdW-DF2 force constants of an adsorbate by finite differences in our DFT code, 8 runs (191 atoms): 1,758 to 7,868 s each on 16 vCPUs (AMD EPYC, Intel Xeon)."]}